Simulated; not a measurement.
{"material": "amorphous Al₀.₇Zr₀.₃O₁.₆₅ on GaN", "family": "amorphous insulators on GaN and silicon carbide", "design": {"channel": "GaN", "host": "Al", "guest": "Zr", "share": 0.3, "nitrogen": 0}, "what": "band alignment of amorphous Al₀.₇Zr₀.₃O₁.₆₅ on GaN(0001)", "method": "The line-up is the mean of 10 stacks in r²SCAN, and the insulator's edges are the median of 6 vibrating cells in dielectric-dependent PBE0. All were quenched with the learned potential PET-MAD. The channel's edges are HSE06's, with spin–orbit coupling. The code is our DFT code, but for the channel's lattice and spin–orbit shift and the permittivity, which are VASP's. The interfaces are abrupt, with no interlayer. A stack has a gap if r²SCAN gives it over 0.3 eV at its one k-point. The others are averaged in, and the barriers are unsound if they are the majority. The optical permittivity is from r²SCAN in VASP.", "check_against_measurements": {"summary": "Barriers for holes were compared with 18 photoemission values from three groups, mostly of simple oxides on GaN. A change of insulator within one group's values was 0.63 eV off, against 1.03 eV for predicting no change, but among the metal oxides alone it was hardly better than predicting no change. Barriers for electrons failed the same check (1.6 eV off, no better than no change), and oxynitrides, the interface's own dipole and the other properties are unchecked.", "properties": {"barrier for holes": {"bar": "missed, with an error in a change of 0.63 eV, where 0.5 was allowed and predicting no change gives 1.03", "least_change_taken_as_resolved": "0.65 eV"}}, "failed": {"barrier for electrons": "an error in a change of 1.63 eV, against a bar of 0.50 and 1.60 for predicting no change"}}, "caveats": ["The hybrid's gaps of these glasses can miss those of real films by about 2 eV either way. Silica's is 9.9 eV against a measured 8.9 (Afanas'ev and Stesmans, 2000), and MgO's barriers on GaN are 2.3 eV for holes and 0.1 for electrons, against a measured 1.2 and 2.8 (Supardan and colleagues, 2019)."], "caution": "Some of these results are doubtful; see the notes after them.", "against_photoemission": "This very pair wasn't compared. In the check's Al₂O₃ on GaN, the insulator's conduction edge over the channel's valence edge is 0.13 eV above the median of 3 series of measurements (whose values span 0.8 eV), and the barrier for holes is within 0.1 eV of the median of 2 series of measurements (whose values span 0.8 eV). This design may miss by another amount.", "percent_of_stacks_with_a_gap": 100.0, "channel_gap_ev": 3.154, "values": {"electron_barrier_ev": 2.257, "hole_barrier_ev": 1.457, "insulator_gap_ev": 6.868, "density_g_cm3": 3.708, "optical_permittivity": 3.218}, "standard_errors_of_sampling": {"electron_barrier_ev": 0.122, "hole_barrier_ev": 0.112, "insulator_gap_ev": 0.036, "density_g_cm3": 0.031, "optical_permittivity": 0.033}, "definitions": "The barrier for holes is the channel's valence edge less the insulator's, and that for electrons is the insulator's conduction edge less the channel's. By our own rule, the glass's valence edge passes over one filled level for every 20 anions, which in oxides usually puts it 0.2 to 0.7 eV under the highest, and with nitrogen can put it further. Its conduction edge passes over up to as many empty levels that are spread over fewer than ten atoms.", "notes_on_the_results": {"known_limit": "Against 12 measured cases on GaN and SiC, ten of this method's conduction edges were within about 0.8 eV, as often high as low. MgO's was about 3 eV too low, and that of an oxide of Al and Ti 1.5 eV too high. So a change in the barrier for electrons between insulators was no better than predicting none. "}, "run_times": ["r²SCAN and HSE06 on the channel's crystal in our DFT code (4 atoms): 11 s on 16 vCPUs (Intel Xeon).", "melt, quench and vibrations of the glass with PET-MAD, 6 runs (114 atoms): 2,028 to 2,134 s each on 4 vCPUs (AMD EPYC).", "r²SCAN relaxation of the glass in our DFT code, 6 runs (114 atoms): 77 to 222 s each on 16 vCPUs (AMD EPYC, Intel Xeon).", "levels of the glass in our DFT code, once with HSE06 and twice with dielectric-dependent PBE0, 6 runs (114 atoms): 200 to 488 s each on 16 vCPUs (AMD EPYC, Intel Xeon).", "melt and quench of the insulator on the channel with PET-MAD, 10 runs (299 atoms): 721 to 2,574 s each on 16 vCPUs (AMD EPYC, Intel Xeon).", "r²SCAN relaxation of the stack in our DFT code, 10 runs (389 atoms): 317 to 561 s each on 16 vCPUs (AMD EPYC, Intel Xeon)."]}